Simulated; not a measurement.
{"formula": "Na2TlNpBr6", "space_group": "R3", "property": "magnetic ground state among collinear orders", "method": {"name": "r²SCAN+U (U = 1 eV on Np)", "program": "dft", "known_error": "Our tests don't give its error for the magnetic order of a compound of Np or Pu, and it can choose the wrong order, or give one to a crystal that really has none."}, "notes": ["The moments are spins alone, and a site's is that within a sphere whose radius is about 0.4 of its atom's shortest bond.", "The values with spin–orbit coupling rest on a further run, with no atom moved and the spins started along c. All the others leave it out. A small change in an actinide's spin doesn't show that the coupling matters little.", "The moments on neptunium are the spins alone, without the orbital moment, which opposes the spin and is usually as large or larger. The real moments on neptunium, and their order, may be quite different, or they may vanish."], "caution": "Some of these results are doubtful; see the notes after them.", "structure": {"cell": {"a": 7.575, "c": 20.817}, "sites": [["Na", "3a", 0, 0, 0], ["Na", "3a", 0, 0, 0.4874], ["Tl", "3a", 0, 0, 0.1985], ["Np", "3a", 0, 0, 0.6805], ["Br", "9b", -0.0044, 0.34, 0.4178], ["Br", "9b", 0.0178, 0.6108, 0.2551]], "relaxed_in": "r²SCAN+U (U = 1 eV on Np)", "starting_structure": "a calculated one from the Alexandria database"}, "values": {"magnetic_order": "ferromagnetic", "kind_of_order_is_decided_in_this_method": false, "net_moment_μB_per_formula_unit": 4.0, "magnetisation_T": 0.14, "site_moments_μB": {"Np": 3.78}, "with_spin_orbit": {"sizes_of_spin_moments_μB": {"Np": 3.65}, "net_spin_moment_μB_per_formula_unit": 3.88}, "without_it_on_the_same_k_points": {"sizes_of_spin_moments_μB": {"Np": 3.78}, "net_spin_moment_μB_per_formula_unit": 4.0}, "list_of_orders": [{"order": "parallel spins", "energy_meV_per_magnetic_atom": 0}, {"order": "spins opposed in 2/3 of the Np–Np pairs at 7.58 Å and 1/3 at 8.20 Å", "energy_meV_per_magnetic_atom": 0.0}, {"order": "spins opposed in none of the Np–Np pairs at 7.58 Å and all at 8.20 Å", "energy_meV_per_magnetic_atom": 0.1}, {"order": "spins opposed in 2/3 of the Np–Np pairs at 7.58 Å and 2/3 at 8.20 Å", "energy_meV_per_magnetic_atom": 0.1}]}, "ground_state": {"method": "r²SCAN+U", "program": "dft", "energy_above_hull_meV_per_atom": 36}, "notes_on_the_results": {"notes": ["By their coarse meshes of k-points, the list's energies can be several meV off.", "The magnetic order is undecided, since the lowest states are too close to rank with confidence. One of them has opposed spins and no net moment, and the values are for another. The spins lie 7.6 Å or more apart and hardly couple, so they would be paramagnetic at all but the lowest temperatures.", "This is the lowest state found from four collinear starts. The list's distances and energies, per Np, are from rougher runs with fewer k-points, on the structure relaxed from parallel spins. With the full k-points, and relaxed only where that promised a gain, the best other state lies 0.1 meV per Np higher.", "The electrons with a U may settle in several states, and this is the lowest that a search found in this cell."]}}